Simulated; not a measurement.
{"formula": "Mg2Pd3Sn", "space_group": "P-3m1", "property": "surface energy and work function", "of": {"face": "(1 0 -1 0)", "termination": "half a plane of PdSn, with MgPd at 1.31 Å beneath it as cut"}, "method": {"name": "r²SCAN on a slab", "program": "dft", "known_error": "In our r²SCAN tests, work functions were 0.2 eV too low on average and up to 0.7 (37 faces of 16 crystals), and five elements' mean surface energies within 21% of measurement; compounds' are untested."}, "notes": ["The surface stress is rough: in our test on one face of a metal, it went from 0.8 to 1.9 N/m with the mesh and the thickness.", "The cut leaves half of one plane on each side, and a face that ends in a whole plane can have very different values.", "The cut breaks 20.0 Mg–Pd (2.77 to 2.78 Å), 16.0 Pd–Pd (3.19 to 3.21 Å), 12.0 Mg–Sn (3.21 Å), 12.0 Pd–Sn (2.78 Å) and 4.0 Mg–Mg (3.18 Å) bonds per nm², for the two new faces together.", "The slab is bare and stoichiometric. A learned potential (PET-OMat) chose its cut and starting positions, from which r²SCAN relaxed it. A reconstruction may have been missed, and no other thickness was tried.", "The values leave out spin–orbit coupling."], "values": {"surface_energy_J_per_m2": 1.25, "work_function_eV": 4.5, "tensile_surface_stress_averaged_over_directions_N_per_m": 1.6, "outer_atoms_move_out_from_slab_middle_A": {"Pd": -0.31, "Sn": -0.04}}, "structure": {"cell": {"a": 4.534, "c": 5.52}, "sites": [["Mg", "2d", "1/3", "2/3", 0.1628], ["Pd", "1a", 0, 0, 0], ["Pd", "2d", "1/3", "2/3", 0.6687], ["Sn", "1b", 0, 0, 0.5]], "relaxed_in": "r²SCAN", "starting_structure": "a calculated one from the Alexandria database", "slab": {"atoms": 48, "thickness_A": 15.7, "surface_cell": {"a": 5.52, "b": 9.07, "gamma": 90.0}}}, "ground_state": {"method": "r²SCAN", "program": "dft", "energy_above_hull_meV_per_atom": 0, "magnetic_order": "none"}, "notes_on_the_results": {"notes": ["Another cut of this face gives 1.16 J/m²."]}, "run_times": {"this_property": ["The learned potential PET-OMat, first guess at the structure, which DFT may not use (6 atoms): 10 s on 4 vCPUs (AMD EPYC).", "The learned potential PET-OMat, screening and relaxations of candidate slabs, 3 runs (at most 112 atoms): from 35 s (1 face) to 2.2 min (14 faces) on 16 vCPUs (AMD EPYC), summing to 3.6 min.", "r²SCAN relaxation in a fixed cell, 6 runs (cell with vacuum): from 22 s (18 atoms, 64 k-points, 3 steps) to 69 s (36 atoms, 40 k-points, 5 steps) on 16 vCPUs, summing to 4.5 min.", "r²SCAN single point, 8 runs: from 15 s (18 atoms, 144 k-points, cell with vacuum) to 3.2 min (36 atoms, 84 k-points, cell with vacuum) on 16 vCPUs, summing to 8.1 min.", "r²SCAN single point, 3 runs (6 atoms): from 27 s (12×12×12 k-mesh) to 1.9 min (2,030 k-points) on 4 vCPUs (Intel Xeon), summing to 4.0 min.", "Together these used 4.6 vCPU-hours.", "These runs were for 6 cuts of its faces together."]}}